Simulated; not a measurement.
{"formula": "Sr3Ni2Sn3", "space_group": "C2/m", "property": "Bader charges", "method": {"name": "r²SCAN, with Bader's analysis of the density", "program": "our DFT code", "known_error": "In our tests on over 100 crystals, our DFT code's and VASP's mean charges of an element differed by 0.01 e in the median, and by about 0.3 e at most, in perchlorates, where our DFT code's match a calculation with all the electrons."}, "notes": ["Sites are numbered by element in the order of the structure's list, and are given only where an element's atoms differ by 0.05 e or more.", "A Bader charge is not an oxidation state: in a salt it's usually smaller, and in an alloy it also counts how the atoms share the space.", "Our own script averages the atoms' charges, and gives any maximum of the density on a bond between two like atoms of a non-metal or metalloid to those atoms.", "Electrons between the atoms, as in an electride, count as an atom's unless the density has a maximum there.", "The values leave out spin–orbit coupling."], "values": {"mean_charges_e": {"Sr": 1.34, "Ni": -0.66, "Sn": -0.9}, "charges_of_unlike_sites_e": {"Sn1": -1.32, "Sn2": -0.7}, "mean_basin_volumes_Å3": {"Sr": 20.9, "Ni": 19.7, "Sn": 38.4}}, "structure": {"cell": {"a": 18.066, "b": 4.349, "c": 5.654, "beta": 101.7}, "sites": [["Sr", "2a", 0, 0, 0], ["Sr", "4i", 0.1581, 0, 0.5647], ["Ni", "4i", 0.222, 0, 0.0762], ["Sn", "2d", 0, 0.5, 0.5], ["Sn", "4i", 0.3478, 0, 0.941]], "relaxed_in": "r²SCAN", "starting_structure": "a calculated one from the Alexandria database"}, "ground_state": {"method": "r²SCAN", "program": "our DFT code", "energy_above_hull_meV_per_atom": 82, "magnetic_order": "none"}, "run_times": {"this_property": ["Our DFT code, r²SCAN single point with Bader charges (8 atoms, 480 k-points): 17 s on 16 vCPUs (AMD EPYC)."]}}